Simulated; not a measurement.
{"formula": "SrMoO3", "space_group": "Pm-3m", "property": "surface energy and work function", "of": {"face": "(2 1 0)", "terminations": ["SrO, with MoO2 at 0.89 Å beneath it as cut", "MoO2, with SrO at 0.89 Å beneath it as cut"]}, "method": {"name": "r²SCAN on a slab", "program": "dft", "known_error": "In our r²SCAN tests on four faces of Fe and Ni, work functions were 0.25 to 1.0 eV too low, and Fe's mean surface energy matched measurement; other magnets' are untested."}, "notes": ["The slab was started in the crystal's magnetic order, and no other was tried at the face.", "The surface stress is rough: in our test on one face of a metal, it went from 0.8 to 1.9 N/m with the mesh and the thickness.", "The moments are sizes, for each element's outermost atoms, however deep those lie. Each is within a sphere whose radius is about 0.4 of its atom's shortest bond, so a change in that bond at the face changes the value by that alone.", "The cut breaks 27.9 Sr–O (2.81 to 2.83 Å) and 8.4 Mo–O (1.97 to 2.00 Å) bonds per nm², for the two new faces together.", "The slab's two sides differ, so its energy and stress are their means, and any pair of numbers is in the order of the terminations.", "In r²SCAN+U (U = 2.7 eV on Mo) the crystal is a metal. Here it's relaxed and cut without the U, since our slabs can't be started from the orbitals that it fills with one. The slab's d or f electrons may still have settled in other orbitals than the crystal's, which isn't checked directly.", "The slab's atoms weren't shaken in DFT, so any distortion that orders the orbitals at the face may have been missed. In our tests with a U on six faces whose ions have a choice of orbitals, shaking lowered two surface energies, by 12 and 23%.", "The slab is bare and stoichiometric. A learned potential (PET-OMat) chose its cut and starting positions, from which r²SCAN relaxed it, with its middle held. A reconstruction may have been missed, and no other thickness was tried.", "The remaining notes are on the crystal's structure and ground state.", "Without a U, r²SCAN can turn an insulating oxide or halide with moments into a metal.", "r²SCAN can give a metal moments that are too large, or that the real one lacks, and can choose the wrong order."], "caution": "Some of these results are doubtful; see the notes after them.", "values": {"mean_surface_energy_J_per_m2": 1.55, "work_function_eV": [2.66, 3.22], "mean_tensile_surface_stress_averaged_over_directions_N_per_m": 0.6, "outer_atoms_move_out_from_slab_middle_A": [{"O": 0.07, "Sr": -0.36}, {"Mo": -0.23, "O": {"least": -0.28, "greatest": -0.12}}], "moment_within_spheres_of_topmost_atoms_μB": [{"Mo": 0.51}, {"Mo": 0.94}], "their_moment_within_spheres_in_the_crystal_μB": [{"Mo": 0.78}, {"Mo": 0.78}]}, "structure": {"cell": {"a": 3.986}, "sites": [["Sr", "1a", 0, 0, 0], ["Mo", "1b", 0.5, 0.5, 0.5], ["O", "3c", 0, 0.5, 0.5]], "relaxed_in": "r²SCAN", "starting_structure": "a calculated one from the Materials Project", "slab": {"atoms": 60, "thickness_A": 10.6, "surface_cell": {"a": 8.01, "b": 8.93, "gamma": 90.0}}}, "ground_state": {"method": "r²SCAN", "program": "dft", "energy_above_hull_meV_per_atom": 0, "magnetic_order": "antiferromagnetic"}, "notes_on_the_results": {"notes": ["Relaxed in the learned potential, the crystal itself gains a little by distorting, which may have lowered this surface energy by up to 0.09 J/m².", "Another cut of this face gives 1.52 J/m², as the mean of its two sides.", "Another cut of this face gives 1.57 J/m².", "The remaining notes are on the crystal's structure and ground state.", "In its magnetic order, a distortion strains the crystal by up to 1.0%, which is averaged out in the structure that is given."]}, "run_times": {"this_property": ["The learned potential PET-OMat, first guess at the structure, which DFT may not use (10 atoms): 7 s on 4 vCPUs (Intel Xeon).", "The learned potential PET-OMat, screening and relaxations of candidate slabs, 4 runs (at most 96 atoms): from 41 s (1 face) to 4.5 min (7 faces) on 16 vCPUs, summing to 8.1 min.", "r²SCAN relaxation in a fixed cell, 6 runs (spin-polarised, cell with vacuum): from 20 min (50 atoms, 30 k-points, 11 steps) to 71 min (50 atoms, 28 k-points, 28 steps) on 16 vCPUs (AMD EPYC), summing to 4.2 h.", "r²SCAN relaxation in a fixed cell (50 atoms, 30 k-points, spin-polarised, cell with vacuum, 13 steps): 50 min on 32 vCPUs (AMD EPYC).", "r²SCAN single point, 9 runs (spin-polarised): from 71 s (10 atoms, 1,820 k-points) to 14 min (60 atoms, 49 k-points, cell with vacuum) on 16 vCPUs, summing to 70 min.", "r²SCAN single point (50 atoms, 60 k-points, spin-polarised, cell with vacuum): 23 min on 32 vCPUs (AMD EPYC).", "r²SCAN relaxation in a fixed cell, with its SCF unconverged (50 atoms, 30 k-points, spin-polarised, cell with vacuum, 4 steps): 19 min on 16 vCPUs (AMD EPYC).", "Together these used 132 vCPU-hours.", "These runs were for 7 cuts of its faces together."]}}